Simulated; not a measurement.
{"formula": "CsVMoF6", "space_group": "Imma", "property": "magnetic ground state among collinear orders", "method": {"name": "r²SCAN+U (U = 1 eV on V and 2.7 eV on Mo)", "program": "dft", "known_error": "On oxides and halides with a U in our tests, it told rightly whether a magnet has a net moment or is an antiferromagnet in 158 of 184, missed measured ordered moments by 0.3 μB on average, and gave an order to 10 of 11 that really have none. Its competing phases and elements may have used any of our builds. Put on one zero, their energies agreed within 0.13 meV per atom in nine of ten, but about one magnetic run in fifty ended in another state."}, "notes": ["The moments are spins alone, and a site's is that within a sphere whose radius is about 0.4 of its atom's shortest bond. That holds only a third to three quarters of a 4d or 5d ion's spin.", "A label such as F2 counts that element's sites, in the structure's order.", "The gap in r²SCAN+U may be too narrow, but a U on Mo or W can also open a gap in a crystal that is really a metal."], "caution": "Some of these results are doubtful; see the notes after them.", "values": {"magnetic_order": "ferromagnetic", "kind_of_order_is_decided_in_this_method": false, "net_moment_μB_per_formula_unit": 6.0, "magnetisation_T": 0.45, "site_moments_μB": {"V": 2.24, "Mo": 1.75, "F2": 0.05, "F3": 0.04}, "list_of_orders": [{"order": "parallel spins", "energy_meV_per_magnetic_atom": 0}, {"order": "spins opposed in none of the V–V pairs at 3.80 Å, half of the Mo–V pairs at 3.80 Å, none of the Mo–Mo pairs at 3.82 Å and all at 6.58 Å", "energy_meV_per_magnetic_atom": 0.2}, {"order": "Mo opposed to V (spins opposed in none of the V–V pairs at 3.80 Å, all of the Mo–V pairs at 3.80 Å, none of the Mo–Mo pairs at 3.82 Å and none at 6.58 Å)", "energy_meV_per_magnetic_atom": 0.3}, {"order": "spins opposed in all of the V–V pairs at 3.80 Å, half of the Mo–V pairs at 3.80 Å, none of the Mo–Mo pairs at 3.82 Å and all at 6.58 Å", "energy_meV_per_magnetic_atom": 0.3}]}, "structure": {"cell": {"a": 7.591, "b": 7.647, "c": 10.742}, "sites": [["Cs", "4e", 0, 0.25, 0.6048], ["V", "4c", 0.25, 0.25, 0.25], ["Mo", "4a", 0, 0, 0], ["F", "4e", 0, 0.25, 0.3216], ["F", "4e", 0, 0.25, 0.9228], ["F", "16j", 0.2011, 0.0505, 0.1222]], "relaxed_in": "r²SCAN+U (U = 1 eV on V and 2.7 eV on Mo)", "starting_structure": "a calculated one from the Alexandria database"}, "ground_state": {"method": "r²SCAN+U", "program": "dft", "energy_above_hull_meV_per_atom": 18}, "notes_on_the_results": {"notes": ["By their coarse meshes of k-points, the list's energies can be several meV off.", "The lowest orders that were compared lie within 1 meV per magnetic atom of each other, so in this method the crystal would order only below about 10 K, if at all, unless other pairs of spins couple more strongly.", "The lowest calculated mixture of competing phases rests on the fitted energy of Mo, with which that metal's compounds are usually off by 0.1 eV for each of its atoms, and seldom by over 0.3. Alloys and other metal-rich compounds of Mo are left out in r²SCAN+U, and one of them might lower the mixture.", "The magnetic order is undecided, since the lowest states are too close to rank with confidence. One of them has opposed spins and no net moment, and the values are for another.", "This is the lowest state found from 12 collinear starts. The list's distances and energies, per V or Mo atom, are from rougher runs with fewer k-points, on the structure relaxed from parallel spins. With the full k-points, and relaxed only where that promised a gain, the best other state lies 0.2 meV per V or Mo atom higher. In the rougher runs, an opposed order at +0.6 meV per V or Mo atom has a gap in r²SCAN+U that is 0.47 eV wider than parallel spins'. The list leaves out further states, from +0.3 up."]}}